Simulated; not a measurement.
{"formula": "Ba2B6O9(OH)4", "space_group": "P2_1", "property": "an insulator's quasiparticle gap, as photoemission measures it", "method": {"name": "G₀W₀, starting from the crystal as relaxed in r²SCAN", "program": "dft", "settings": {"start": "HSE06"}, "as_run": ["G₀W₀ from HSE06, by the DFT code, on the structure that r²SCAN relaxed in the DFT code, with the screening's full dependence on frequency and without spin–orbit coupling or phonons."], "by_quantity": ["band gap, least direct gap: G₀W₀ from HSE06"], "in_general": "One step of many-body perturbation theory corrects a starting functional's band edges for screened exchange and correlation. Excitons, phonons and spin–orbit coupling, which usually lower absorption edges, are left out. Started from r²SCAN it averaged 0.1 eV above 24 simple solids' measured gaps, and started from HSE06 0.3, scattering by 0.2. From r²SCAN, shallow filled d levels left gaps too narrow, by 1.4 eV in CuCl and 0.5 in ZnO, probably partly because our basis is incomplete. The DFT code calculates the quasiparticle levels. Our own scripts extrapolate them in plane waves and k-points, interpolate the corrections onto the crystal's denser bands, and for heavy atoms may estimate spin–orbit coupling from its effect in r²SCAN."}, "notes": ["G₀W₀ from HSE06, by the DFT code, on the structure that r²SCAN relaxed in the DFT code, with the screening's full dependence on frequency and without spin–orbit coupling or phonons."], "caution": "Some of these results are doubtful; see the notes after them.", "structure": {"cell": {"a": 6.837, "b": 8.721, "c": 8.474, "beta": 100.68}, "sites": [["Ba", "2a", 0.1952, 0, 0.2822], ["Ba", "2a", 0.2458, 0.1397, 0.7638], ["H", "2a", 0.184, 0.8017, 0.6051], ["H", "2a", 0.3228, 0.5477, 0.7381], ["H", "2a", 0.3789, 0.8387, 0.0062], ["H", "2a", 0.4416, 0.2692, 0.2095], ["B", "2a", 0.0721, 0.3544, 0.0574], ["B", "2a", 0.0955, 0.3638, 0.3667], ["B", "2a", 0.1403, 0.6344, 0.0527], ["B", "2a", 0.355, 0.5699, 0.4089], ["B", "2a", 0.367, 0.463, 0.9636], ["B", "2a", 0.4577, 0.2935, 0.4526], ["O", "2a", 0.0083, 0.5158, 0.0344], ["O", "2a", 0.0375, 0.2944, 0.2075], ["O", "2a", 0.063, 0.7747, 0.0794], ["O", "2a", 0.0823, 0.8736, 0.5573], ["O", "2a", 0.162, 0.5273, 0.3614], ["O", "2a", 0.2507, 0.2705, 0.4657], ["O", "2a", 0.2669, 0.465, 0.7924], ["O", "2a", 0.2802, 0.337, 0.039], ["O", "2a", 0.3351, 0.6137, 0.0411], ["O", "2a", 0.4087, 0.7232, 0.4078], ["O", "2a", 0.4171, 0.9459, 0.0173], ["O", "2a", 0.4879, 0.721, 0.6908], ["O", "2a", 0.4973, 0.962, 0.5481]], "relaxed_in": "r²SCAN", "starting_structure": "a measured one from the Crystallography Open Database"}, "values": {"band_gap_by_G₀W₀_from_HSE06_in_eV": 9.12, "least_direct_gap_by_G₀W₀_from_HSE06_in_eV": 9.12, "excess_of_the_least_direct_gap_over_the_band_gap_by_G₀W₀_from_HSE06_in_eV": 0}, "notes_on_the_results": {"notes": ["Band gap by G₀W₀: 9.12 eV, direct, at Γ. Other k-points, in another valley or along a flat band, lie so near an edge in energy that whether the gap is direct is too close to tell. Taken at face value, the valence band is 0.01 eV lower at the zone-boundary point k = (0, 0, 0.5) than at Γ. Here k is in the reciprocal axes of the conventional cell.", "In HSE06, G₀W₀'s two edge states lie 7.23 eV apart. With bare exact exchange in place of HSE06's exchange and correlation they would lie 15.8 eV apart, so screening takes back 6.7 eV. The quasiparticles' weights Z are 0.83 at the top and 0.89 at the bottom.", "Convergence: 16 k-points, with the screening and the empty bands cut off at 100 eV, give an unconverged 8.42 eV. Extrapolating the mesh, from 8 and 16 points, changes that by 0.00 eV. Extrapolating the basis, by runs with harder PAW files and cutoffs of up to 260 eV on a coarser mesh, from r²SCAN, and by a remainder that is fitted to higher cutoffs in small cells, changes it by +0.69 eV. The numerical error is about ±0.11 eV, mostly from the basis.", "Spin–orbit coupling changes r²SCAN's gap by under 0.02 eV."], "on_the_method": {"caveats": ["The numerical error is about ±0.11 eV, mostly from the basis."], "uncertainty_of_the_calculation": {"band gap": "0.11 eV"}}}, "run_times": {"this_calculation": ["G₀W₀@HSE06 quasiparticle energies with their ground state (50 atoms, 8 k-points, 1,247 bands, 100 eV screening cutoff): 94 s on 16 vCPUs (AMD EPYC).", "G₀W₀@HSE06 quasiparticle energies with their ground state (50 atoms, 16 k-points, 1,247 bands, 100 eV screening cutoff): 3.4 min on 60 vCPUs (AMD EPYC).", "G₀W₀@r²SCAN quasiparticle energies with their ground state, 2 runs (50 atoms, 2 k-points): 1.7 min (1,247 bands, 100 eV screening cutoff) and 4.0 min (1,333 bands, 105 eV screening cutoff) on 4 vCPUs (Intel Xeon).", "G₀W₀@r²SCAN quasiparticle energies with their ground state (50 atoms, 2 k-points, 2,510 bands, 165 eV screening cutoff): 52 s on 16 vCPUs (AMD EPYC).", "G₀W₀@r²SCAN quasiparticle energies with their ground state (50 atoms, 2 k-points, 4,847 bands, 260 eV screening cutoff): 3.1 min on 60 vCPUs (Intel Xeon).", "r²SCAN single point with band energies (50 atoms, 24 k-points, bands at 4 k-points): 17 s on 16 vCPUs (Intel Xeon).", "r²SCAN+SOC single point with band energies (50 atoms, 24 k-points, with a search for the band edges over many further k-points): 47 s on 16 vCPUs (AMD EPYC).", "Together these used 7.8 vCPU-hours."]}}